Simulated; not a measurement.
{"film": "amorphous In–Ga–Zn oxide (In:Ga:Zn = 10:1:1)", "defect": "one added H", "method": "Plane-wave PAW DFT in VASP 6.6.1, with the potentials In_d, Ga_d_GW, Zn, O and H, at 450 eV, in a periodic amorphous cell of about 72 metal atoms, made self-consistent at the one k-point (¼, ¼, ¼). Each run begins with a rough one in PBEsol, which in a charged cell gives a BRMIX warning, as it starts from neutral atoms. Every run is a single point at a structure that r²SCAN relaxed in our DFT code, in a cell that a learned potential had quenched. A defect's structure is a minimum from a search about one site. It needn't be the lowest there, nor its charge the stable one. The cell has one defect for about 100 O, and a uniform background cancels any charge. Its O are matched to the perfect film's by the least movement, which also names any vacant site, and a distance from the defect is from the nearest of that site and its H. r²SCAN and LAK are meta-GGAs, and HSE06 is a screened hybrid. A quadrupole coupling, as NMR sees it, is C_Q = eQV_zz/h, where V_zz is the largest principal value in size of the electric field gradient at the nucleus, with the atoms at rest and no spin. η is that tensor's asymmetry, from 0 to 1, and near 1 the sign of C_Q means little. Q is 2.85783 for ²H, −25.58 for ¹⁷O, 772 for ¹¹⁵In, 107 for ⁷¹Ga and 122 for ⁶⁷Zn, in mb (Pyykkö, Mol. Phys. 116, 1328, 2018), the last good to 8%. The cores are frozen, so their polarisation is left out. The atoms described are any H, any hydroxyl's O, the nearest metal to any H on metal and, where electrons are trapped, the nearby metal or pair of metals whose spheres gain most s electrons in r²SCAN. Beside an H, those must also match the metals that hold the electrons in our DFT code. If that leaves no O or no metal, the most changed one is added, which is that within 4 Å whose 1s level the defect moves most, up or down. In, Ga and Zn count as bonded to O within 2.65, 2.35 and 2.5 Å, and to H within 2.45, 2.2 and 2.25, and H to O within 1.3.", "film's_making": "The film is modelled by 7 cubic, periodic and stoichiometric cells of 177 atoms, with no surface and no hydrogen of their own. A learned potential cooled each from a melt, at 30 K/ps from 1,900 to 700 K, at no pressure. Most compositions were cooled more slowly, but those like this one then tend to crystallise. 1 more of this film's cells was dropped for beginning to crystallise. r²SCAN relaxed the cells to zero pressure, though a cube keeps a shear stress of about 1 GPa, and aged them: it put a vacancy (neutral, and +2) or a proton at each O, or a hydride beside each metal atom, relaxed, undid that and relaxed again, and kept any form that was over 0.04 eV lower with no O–O or metal–metal bond. A wider search can still find lower ones. A sputtered or ALD film isn't made so, and its structure may differ.", "known_errors": "Against PySCF's r²SCAN with all electrons in 11 small molecules, the gradients at In, Ga and Zn were on average 10 to 12% too small with the usual potentials, and 2 to 4% with semicore ones, which free the next s and p shells. With either they were about 4% too small at O, and 3% too large at H. In four cells of amorphous InGaZnO₄, semicore potentials raised In's by 10%, Ga's by 9% and Zn's by 4%. No value here is corrected for that. In five defects' cells with the usual potentials, a cutoff of 600 eV or four k-points moved an element's in r²SCAN by under 1% on average. No larger cell was tried, and no second code has repeated a film.", "lab_check": "Against seven measured couplings of Zn, Ga and O in crystalline oxides and hydroxides, r²SCAN's median miss was 20%, which misses our bar of 15%, LAK's 20% and HSE06's 18%. r²SCAN's were 20 to 26% too small at three Ga, 43% at the one Zn, and up to 17% too large at three O. With semicore potentials, which we tried afterwards, its median miss was 18%. We found none at In or H, or in a film.", "series": "Quadrupole couplings: added H atoms in amorphous In–Ga–Zn oxide (In:Ga:Zn = 10:1:1)", "cell": {"name": "cell 6, site 125", "atoms_with_no_defect": "In60 Ga6 Zn6 O105", "side_Å": 13.31, "film's_density_g/cm³": 6.57}, "charge": "−1", "hydrogen_is": "a hydroxyl", "atoms_within_4_Å_of_the_defect_or_described_below,_by_their_numbers_in_this_cell,_xyz_in_Å": "H 177: 0.00 0.00 0.00; O 100: -0.27 0.11 -0.95; O 125: -0.02 -0.12 1.79; In 6: -2.06 0.10 1.64; In 41: 2.53 -0.76 0.05; In 49: -1.81 -1.34 -1.70; O 95: 2.35 1.01 1.25; In 15: -1.29 2.22 -1.32; Zn 69: 0.69 0.28 -2.85; O 162: 1.52 -2.41 0.90; O 176: -2.66 -1.33 0.29; O 136: -2.11 2.13 0.96; O 171: 0.19 3.32 -0.31; In 22: 0.37 -2.07 2.65; In 52: 1.29 1.00 3.09; O 89: -2.79 0.90 -1.90; O 73: -0.37 -1.34 -3.33; In 48: 2.11 2.96 0.48; O 106: -0.19 1.94 -3.11; O 158: -1.26 -3.39 -1.11; Ga 61: 3.42 0.81 -1.95", "about_this_form": ["Its H is bonded as at charge +1, and metals nearby trap the two further electrons. Except in Ga-rich films with no In, such forms nearly always lie over their site's form at +1 in HSE06, even with the Fermi level at the conduction edge.", "The film doesn't go back once this defect is undone, so its changes include a lasting rearrangement."], "nuclei": [{"nucleus": "²H of atom 177", "is": "a hydroxyl's H", "neighbours_(and_how_many_O_each_metal_has)": "nearest O at 0.988 and 1.80 Å; its O has Zn at 2.14 Å (4 O), In at 2.24 Å (6 O), In at 2.38 Å (6 O)", "C_Q_MHz": {"r²SCAN": 0.223, "LAK": 0.222, "HSE06": 0.224}, "η": {"r²SCAN": 0.05, "LAK": 0.06, "HSE06": 0.05}}, {"nucleus": "¹⁷O of atom 100", "is": "a hydroxyl's O", "neighbours_(and_how_many_O_each_metal_has)": "Zn at 2.14 Å (4 O), In at 2.24 Å (6 O), In at 2.38 Å (6 O); H at 0.988 Å", "from_the_defect_Å": 0.99, "in_the_perfect_film": "Zn at 2.05 Å (4 O), In at 2.07 Å (5 O), In at 2.22 Å (6 O), In at 2.40 Å (6 O)", "moved_from_there_Å": 0.26, "in_the_perfect_film_in_r²SCAN": {"C_Q_MHz": -2.57, "η": 0.75}, "C_Q_MHz": {"r²SCAN": -5.42, "LAK": -5.63, "HSE06": -5.5}, "η": {"r²SCAN": 0.27, "LAK": 0.25, "HSE06": 0.28}}, {"nucleus": "¹¹⁵In of atom 41", "is": "a metal with a share of the trapped electrons", "neighbours": "O at 2.12, 2.12 and 2.14 Å; nearest metal Ga at 2.69 Å", "from_the_defect_Å": 2.64, "in_the_perfect_film": "O at 2.07, 2.09, 2.11, 2.14 and 2.27 Å; nearest metal In at 3.26 Å", "moved_from_there_Å": 1.08, "s_electrons_gained_in_r²SCAN": 0.14, "in_the_perfect_film_in_r²SCAN": {"C_Q_MHz": -87, "η": 0.93}, "C_Q_MHz": {"r²SCAN": 245, "LAK": 254, "HSE06": 262}, "η": {"r²SCAN": 0.65, "LAK": 0.74, "HSE06": 0.7}}, {"nucleus": "⁷¹Ga of atom 61", "is": "a metal with a share of the trapped electrons", "neighbours": "O at 1.82, 1.85 and 1.88 Å; nearest metal In at 2.69 Å", "from_the_defect_Å": 4.02, "in_the_perfect_film": "O at 1.80, 1.82, 1.87 and 1.87 Å; nearest metal Zn at 3.03 Å", "moved_from_there_Å": 0.24, "s_electrons_gained_in_r²SCAN": 0.05, "in_the_perfect_film_in_r²SCAN": {"C_Q_MHz": 15.4, "η": 0.31}, "C_Q_MHz": {"r²SCAN": 15.4, "LAK": 14.2, "HSE06": 15.8}, "η": {"r²SCAN": 0.29, "LAK": 0.29, "HSE06": 0.3}}], "other_atoms_within_4_Å": {"columns": "the atom (and its neighbours), its distance from the defect in Å, C_Q in MHz in the perfect film in r²SCAN, the same here in r²SCAN, LAK and HSE06, and η here in r²SCAN", "rows": ["O 125 (In3, was In4) 1.80 2.20 3.22 3.04 3.33 0.62", "In 6 (5 O) 2.64 199 233 231 243 0.47", "In 49 (6 O) 2.82 158 -112 -111 -119 0.96", "O 95 (In4) 2.84 2.03 2.17 2.07 2.19 0.05", "In 15 (6 O) 2.89 322 308 306 323 0.55", "Zn 69 (4 O) 2.95 25.0 29.0 29.6 29.4 0.29", "O 162 (In3Zn) 2.99 1.48 -2.56 -2.41 -2.72 0.63", "O 176 (In4) 2.99 2.17 1.68 1.54 1.84 0.41", "O 136 (In3Ga) 3.15 -3.01 -3.07 -2.94 -3.21 0.63", "O 171 (In4) 3.34 2.91 3.01 2.81 3.15 0.10", "In 22 (5 O) 3.38 -129 -138 -137 -144 0.80", "In 52 (6 O) 3.49 -129 -140 -138 -146 0.98", "O 89 (In3Zn) 3.50 4.24 4.03 3.74 4.28 0.55", "O 73 (In3Zn) 3.61 -1.19 1.66 1.60 -1.69 0.91", "In 48 (6 O) 3.67 -159 -115 -113 -122 0.96", "O 106 (In2Zn) 3.67 -2.86 3.13 2.85 3.37 0.77", "O 158 (In4) 3.78 -2.01 -2.01 -1.91 -2.11 0.85"]}, "run_times": ["r²SCAN ground state, with core levels and field gradients, in VASP, 2 runs (177 to 178 atoms): 691 to 793 s each on 16 vCPUs (AMD EPYC).", "LAK ground state, with core levels and field gradients, in VASP (178 atoms): 994 s on 16 vCPUs (AMD EPYC).", "HSE06 ground state, with core levels and field gradients, in VASP (178 atoms): 3,134 s on 16 vCPUs (AMD EPYC)."]}